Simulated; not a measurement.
{"formula": "C16H12Ag2N8", "space_group": "P-1", "property": "Seebeck coefficient against doping and temperature", "of": {"carriers": "holes"}, "method": {"name": "Boltzmann equation at a constant relaxation time, on r²SCAN's bands with spin–orbit coupling and without rVV10", "program": "The DFT code and BoltzTraP2 26.3.1", "known_error": "In our only tests with gaps over 1 eV in r²SCAN, on three oxides and TiCoSb, whose gaps reach 2.2 eV, it fell short of all 14 measured coefficients, typically by a third."}, "notes": ["BoltzTraP2 interpolated the bands from 95 k-points that symmetry leaves distinct, and misses further points near the edges by about 1 meV.", "Each mass is that of one parabolic band with as many holes and the same conductivity or Seebeck coefficient.", "The values without an axis are for grains of all orientations side by side. In so low a symmetry the axes are the conductivity's principal ones, which are found anew at each doping and temperature.", "While one sign of carrier conducts, the coefficient depends on how the relaxation time changes with energy, and not on its length. The second set of values has scattering in proportion to the density of states, which in doped crystals missed measurements by more, nearly always falling short, and sometimes had the wrong sign.", "The highest power factor is sought among the dopings of 10¹⁷ to 10²¹ per cm³ that give the coefficient the carriers' own sign, and leave the Fermi level within 0.5 eV of the gap.", "Doping only moves the Fermi level in the static crystal's bands, which is crude at 10²¹ per cm³. Phonon drag and polarons are left out, and whether the crystal can be so doped or so heated isn't calculated.", "The remaining notes are on the crystal's structure and ground state.", "The gap in r²SCAN+rVV10 is typically 20 to 30% too narrow, by our tests."], "values": {"net_doping_per_cm3": [1e+18, 1e+19, 1e+20, 1e+21], "seebeck_coefficient_microvolt_per_K": {"300 K": [606, 409, 220, 71], "600 K": [690, 492, 296, 106], "900 K": [722, 523, 325, 125]}, "seebeck_coefficient_with_scattering_by_density_of_states_microvolt_per_K": {"300 K": [531, 334, 148, 49], "600 K": [639, 441, 248, 89], "900 K": [690, 492, 296, 109]}, "seebeck_coefficient_by_axis_microvolt_per_K": {"best conducting": {"300 K": [626, 429, 242, 91], "600 K": [711, 512, 315, 120], "900 K": [734, 535, 336, 131]}, "second": {"300 K": [583, 385, 193, 8], "600 K": [646, 448, 249, 49], "900 K": [687, 488, 290, 98]}, "third": {"300 K": [564, 366, 172, -9], "600 K": [631, 432, 234, 37], "900 K": [672, 474, 275, 82]}}, "conductivity_over_relaxation_time_1e18_per_ohm_m_s": {"300 K": [0.011, 0.1, 0.98, 6.5], "600 K": [0.0071, 0.071, 0.69, 5.3], "900 K": [0.0053, 0.053, 0.52, 4.2]}, "conductivity_over_relaxation_time_by_axis_1e18_per_ohm_m_s": {"best conducting": {"300 K": [0.019, 0.19, 1.8, 15], "600 K": [0.015, 0.15, 1.5, 13], "900 K": [0.012, 0.12, 1.2, 10]}, "second": {"300 K": [0.0088, 0.087, 0.79, 3.3], "600 K": [0.0044, 0.044, 0.41, 2.2], "900 K": [0.0027, 0.027, 0.26, 1.7]}, "third": {"300 K": [0.0041, 0.04, 0.35, 1.0], "600 K": [0.0018, 0.018, 0.16, 0.76], "900 K": [0.001, 0.01, 0.096, 0.57]}}, "fermi_level_below_the_valence_band_top_eV": {"300 K": [-0.12, -0.06, 0.01, 0.11], "600 K": [-0.31, -0.19, -0.06, 0.09], "900 K": [-0.51, -0.33, -0.15, 0.06]}, "conductivity_mass_in_electron_masses": {"300 K": [2.7, 2.7, 2.9, 4.4], "600 K": [4.0, 4.0, 4.1, 5.3], "900 K": [5.3, 5.3, 5.4, 6.7]}, "seebeck_mass_in_electron_masses": {"300 K": [2.4, 2.4, 2.5, 2.5], "600 K": [2.3, 2.3, 2.3, 1.9], "900 K": [2.0, 2.0, 1.9, 1.6]}, "highest_power_factor_over_relaxation_time_1e10_W_per_m_K2_s": {"300 K": 5.4, "600 K": 8.2, "900 K": 8.2}, "doping_at_that_power_factor_per_cm3": {"300 K": 3e+20, "600 K": 4e+20, "900 K": 5e+20}, "seebeck_coefficient_at_that_power_factor_microvolt_per_K": {"300 K": 155, "600 K": 184, "900 K": 192}, "gap_of_these_bands_eV": 2.72}, "structure": {"cell": {"a": 7.077, "b": 8.074, "c": 8.192, "alpha": 88.59, "beta": 71.57, "gamma": 72.58}, "sites": [["Ag", "2i", 0.0347, 0.3822, 0.2099], ["C", "2i", 0.1969, 0.8168, 0.4811], ["C", "2i", 0.2298, 0.9724, 0.0146], ["C", "2i", 0.2762, 0.6655, 0.0066], ["C", "2i", 0.3437, 0.805, 0.9361], ["C", "2i", 0.3556, 0.6498, 0.4893], ["C", "2i", 0.3613, 0.2597, 0.7294], ["C", "2i", 0.434, 0.3876, 0.6122], ["C", "2i", 0.4814, 0.2183, 0.2117], ["N", "2i", 0.1338, 0.1115, 0.0794], ["N", "2i", 0.2147, 0.5534, 0.0705], ["N", "2i", 0.2934, 0.5376, 0.6007], ["N", "2i", 0.335, 0.2348, 0.3336], ["H", "2i", 0.0402, 0.803, 0.5249], ["H", "2i", 0.1986, 0.92, 0.5646], ["H", "2i", 0.1909, 0.2992, 0.7783], ["H", "2i", 0.2287, 0.8607, 0.351], ["H", "2i", 0.4183, 0.2487, 0.8399], ["H", "2i", 0.4193, 0.1307, 0.661]], "relaxed_in": "r²SCAN+rVV10", "starting_structure": "a measured one from the Crystallography Open Database"}, "ground_state": {"method": "r²SCAN+rVV10", "program": "dft", "energy_above_hull_meV_per_atom": 315, "magnetic_order": "none"}, "notes_on_the_results": {"notes": ["The bands have a gap of 2.72 eV, against a gap of 2.72 eV without spin–orbit coupling.", "Within 0.3 eV of their top, the valence bands have maxima at the zone-boundary point k = (0.5, 0.5, 0) (one valley). Here k is in the reciprocal axes of the conventional cell. Valleys with a barrier of under 15 meV between them count as one.", "The remaining notes are on the crystal's structure and ground state.", "Its volume ends 8% smaller and its cell's c ends 6% shorter than in the measured structure from which it began. The calculation leaves out thermal and zero-point expansion."]}, "run_times": {"this_property": ["r²SCAN single point, 2 runs (38 atoms): 8 s (24 k-points) and 16 s (96 k-points) on 16 vCPUs (AMD EPYC).", "r²SCAN single point with band energies, 3 runs (38 atoms, 24 k-points): from 9 s (bands at 24 k-points) to 15 s (bands at 104 k-points) on 16 vCPUs (AMD EPYC), summing to 37 s.", "r²SCAN+SOC single point with band energies, 2 runs (38 atoms, 24 k-points): 56 s (bands at 52 k-points) and 1.7 min (bands at 71 k-points) on 16 vCPUs (Intel Xeon).", "BoltzTraP2, band interpolation and Boltzmann transport (38 atoms, 11 bands, 95 irreducible k-points): 5 s on 4 vCPUs (AMD EPYC).", "BoltzTraP2, band interpolation and search for valleys (38 atoms, 11 bands, 95 irreducible k-points): 2 s on 4 vCPUs (AMD EPYC).", "Together these used 59 vCPU-minutes."]}}